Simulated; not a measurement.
{"formula": "Li8AuIn2", "space_group": "R-3m", "property": "plasma frequency and Fermi velocity", "method": {"name": "r²SCAN", "program": "The DFT code and BoltzTraP2 26.3.1", "known_error": "In our tests on 28 metals, its plasma frequencies missed the measured ones by 13% in the median and were mostly too high, most of all in the magnets Fe and FeSn, at 1.7 and 2.6 times the measured."}, "notes": ["BoltzTraP2 interpolated the bands from 968 irreducible k-points. The sums over the Fermi surface are at 300 K, without spin–orbit coupling. The plasma frequency is Drude's, unscreened. All electrons are taken to have one mean free path λ, which isn't calculated. Correlations that make electrons heavier are left out."], "structure": {"cell": {"a": 4.633, "c": 30.689}, "sites": [["Li", "6c", 0, 0, 0.0849], ["Li", "6c", 0, 0, 0.1751], ["Li", "6c", 0, 0, 0.2678], ["Li", "6c", 0, 0, 0.3593], ["Au", "3a", 0, 0, 0], ["In", "6c", 0, 0, 0.4527]], "relaxed_in": "r²SCAN", "starting_structure": "a calculated one from the Open Quantum Materials Database"}, "values": {"plasma_frequency_eV": 5.03, "rms_fermi_velocity_1e5_m_per_s": 7.54, "resistivity_times_mean_free_path_1e-16_ohm_m2": 15.5, "lowest_plasma_frequency_eV": 4.05, "highest_plasma_frequency_eV": 5.45, "resistivity_times_mean_free_path_along_best_axis_1e-16_ohm_m2": 13.1, "resistivity_times_mean_free_path_along_worst_axis_1e-16_ohm_m2": 24.0}, "ground_state": {"method": "r²SCAN", "program": "dft", "energy_above_hull_meV_per_atom": 9, "magnetic_order": "none"}, "notes_on_the_results": {"notes": ["The plasma frequency is 5.45 eV in the ab plane and 4.05 along c, with a root mean square of 5.03. On their own k-mesh, these sums have 0.29 states per eV and atom at the Fermi level.", "The resistivity times λ is 13.1 × 10⁻¹⁶ Ω m² in the ab plane and 24.0 along c, with a harmonic mean of 15.5."]}, "run_times": {"this_property": ["r²SCAN single point with band energies (11 atoms, 338 k-points, bands at 50 k-points): 15 s on 4 vCPUs (Intel Xeon).", "r²SCAN single point with band energies, 6 runs (11 atoms, 338 k-points): from 6 s (bands at 132 k-points) to 25 s (bands at 968 k-points) on 16 vCPUs (Intel Xeon), summing to 92 s.", "BoltzTraP2, band interpolation and Boltzmann transport, 4 runs (11 atoms, 6 bands): from 6 s (50 irreducible k-points) to 13 s (968 irreducible k-points) on 4 vCPUs (AMD EPYC), summing to 38 s.", "Together these used 28 vCPU-minutes."]}}